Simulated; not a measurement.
{"formula": "TiO(SO4)", "space_group": "C2/c", "property": "surface energy and band edges", "of": {"face": "(0 0 1)", "terminations": ["O, with 3 O at 0.81 Å beneath it as cut", "O, with Ti at 0.89 Å beneath it as cut"]}, "method": {"name": "r²SCAN on a slab, with HSE06 for the band edges that are marked so", "program": "dft", "known_error": "In our tests on ten faces, ionisation energies were on average 0.4 eV off in HSE06 and 0.8 in r²SCAN, and up to 1.1 and 1.7 too low (MgO), and seven faces' affinities 0.3 and 0.4 eV off on average, and up to 0.9 and 1.2; the surface energy is untested."}, "notes": ["The band edges are the crystal's own, and leave out the face's states in the gap, which either side may hold.", "The cut isn't flat, but goes round some atoms.", "The cut breaks 8.5 Ti–O (1.86 to 2.15 Å) bonds per nm², for the two new faces together.", "The slab's two sides differ, so its energy and stress are their means, and any pair of numbers is in the order of the terminations.", "The slab is bare and stoichiometric. A learned potential (PET-OMat) chose its cut and starting positions, from which r²SCAN relaxed it, with its middle held. A reconstruction may have been missed.", "The remaining notes are on the crystal's structure and ground state.", "In a wide-gap oxide of Ti, V, Nb, Ta, Mo or W, the gap in r²SCAN is typically 0 to 15% below the measured edge of absorption, by our tests."], "caution": "Some of these results are doubtful; see the notes after them.", "structure": {"cell": {"a": 5.145, "b": 13.783, "c": 9.489, "beta": 89.94}, "sites": [["Ti", "4c", 0.25, 0.25, 0], ["Ti", "4e", 0, 0.0887, 0.25], ["S", "8f", 0.2499, 0.3919, 0.4331], ["O", "8f", 0.0092, 0.3481, 0.0851], ["O", "8f", 0.0515, 0.1851, 0.5912], ["O", "8f", 0.201, 0.1709, 0.1566], ["O", "8f", 0.2219, 0.0313, 0.6698], ["O", "8f", 0.2268, 0.0699, 0.4216]], "relaxed_in": "r²SCAN", "starting_structure": "a calculated one from the Materials Project", "slab": {"atoms": 84, "thickness_A": 28.5, "surface_cell": {"a": 5.15, "b": 7.36, "gamma": 69.5}}}, "values": {"mean_surface_energy_J_per_m2": 0.68, "ionisation_energy_eV": [9.65, 9.35], "electron_affinity_eV": [6.57, 6.27], "ionisation_energy_hse06_eV": [10.55, 10.2], "electron_affinity_hse06_eV": [6.23, 5.88], "filled_surface_states_above_valence_top_eV": 0.61, "mean_tensile_surface_stress_averaged_over_directions_N_per_m": 0.0, "outer_atoms_move_out_from_slab_middle_A": [{"O": 0.07}, {"O": 0.29}]}, "ground_state": {"method": "r²SCAN", "program": "dft", "energy_above_hull_meV_per_atom": 0, "magnetic_order": "none"}, "notes_on_the_results": {"notes": ["Relaxing moves O atoms by up to 1.2 Å, so the values are of a face that has rearranged, and may no longer end as it was cut."]}, "run_times": {"this_property": ["The learned potential PET-OMat, first guess at the structure, which DFT may not use (28 atoms): 16 s on 4 vCPUs (AMD EPYC).", "The learned potential PET-OMat, screening and relaxations of candidate slabs, 4 runs: from 5.5 min (at most 128 atoms, 1 face) to 12 min (at most 128 atoms, 13 faces) on 16 vCPUs, summing to 31 min.", "r²SCAN relaxation in a fixed cell (56 atoms, 8 k-points, cell with vacuum, 7 steps): 4 s on one H100 GPU.", "r²SCAN relaxation in a fixed cell, 5 runs (cell with vacuum): from 31 s (56 atoms, 12 k-points, 8 steps) to 76 s (84 atoms, 8 k-points, 9 steps) on 16 vCPUs, summing to 4.5 min.", "r²SCAN single point, 11 runs (cell with vacuum): from 7 s (56 atoms, 6 k-points) to 54 s (84 atoms, 8 k-points) on 16 vCPUs, summing to 5.1 min.", "r²SCAN single point, 3 runs (28 atoms): from 18 s (40 k-points) to 28 s (36 k-points) on 4 vCPUs, summing to 72 s.", "r²SCAN single point with band energies, 3 runs (84 atoms, cell with vacuum): from 72 s (12 k-points, bands at 22 k-points) to 1.9 min (12 k-points, bands at 29 k-points) on 16 vCPUs, summing to 4.8 min.", "r²SCAN single point with band energies, 2 runs (28 atoms, 24 k-points, bands at 1 k-point): 10 s each on 4 vCPUs (AMD EPYC).", "HSE06 single point with band energies (28 atoms, 24 k-points, bands at 3 k-points): 32 s on 16 vCPUs (AMD EPYC).", "HSE06 single point, 3 runs (56 atoms, cell with vacuum): from 57 s (3 k-points) to 74 s (6 k-points) on 16 vCPUs (AMD EPYC), summing to 3.3 min.", "Together these used 13 vCPU-hours and 4 s of an H100.", "These runs were for 3 cuts of its faces together."]}}